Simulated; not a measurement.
{"formula": "Mg2In2SeS4", "space_group": "P-3m1", "property": "electronic permittivity and Born charges", "method": {"name": "HSE06 perturbation theory, with the ions held, on the structure from r²SCAN+rVV10", "program": "dft", "known_error": "In our tests of HSE06 on 19 crystals without moments, the electronic permittivity was typically 2% from the measured one, and at worst 35% too low."}, "notes": ["The indices and the reflectance, at normal incidence, hold well below the gap and above the vibrations, and the polarisability is by Clausius and Mossotti's relation. A single permittivity is a mean over directions, and the single index and the reflectance follow from the mean electronic permittivity. The principal indices are listed lowest first, and the birefringence is their spread.", "Tensors have x along a and y in the plane of a and b, and a Born tensor is that of the atom at its site's listed position, with a row for each direction of the field. An element's sites are numbered in the structure's order.", "The structure's stability wasn't tested in HSE06."], "caution": "Some of these results are doubtful; see the notes after them.", "structure": {"cell": {"a": 3.889, "c": 15.75}, "sites": [["Mg", "2d", "1/3", "2/3", 0.1013], ["In", "2d", "1/3", "2/3", 0.6676], ["Se", "1a", 0, 0, 0], ["S", "2d", "1/3", "2/3", 0.4038], ["S", "2d", "1/3", "2/3", 0.8187]], "relaxed_in": "r²SCAN+rVV10", "starting_structure": "a calculated one, made by putting other elements into a structure from the Materials Project or the Crystallography Open Database and relaxing it with the learned potential PET-OMat"}, "values": {"electronic_permittivity": 5.38, "refractive_index": 2.32, "principal_refractive_indices": [2.31, 2.31, 2.337], "birefringence": 0.028, "reflectance_below_the_gap": 0.158, "electronic_polarisability_Å3_per_formula_unit": 29.2, "electronic_permittivity_tensor": [[5.33, 0, 0], [0, 5.33, 0], [0, 0, 5.46]], "born_charges_e": [{"site": "Mg", "mean": 2.25, "tensor": [[2.39, 0, 0], [0, 2.39, 0], [0, 0, 1.96]]}, {"site": "In", "mean": 2.72, "tensor": [[2.89, 0, 0], [0, 2.89, 0], [0, 0, 2.38]]}, {"site": "Se", "mean": -2.38, "tensor": [[-2.51, 0, 0], [0, -2.51, 0], [0, 0, -2.1]]}, {"site": "S1", "mean": -2.03, "tensor": [[-2.41, 0, 0], [0, -2.41, 0], [0, 0, -1.27]]}, {"site": "S2", "mean": -1.74, "tensor": [[-1.61, 0, 0], [0, -1.61, 0], [0, 0, -2.01]]}]}, "ground_state": {"method": "r²SCAN+rVV10", "program": "dft", "energy_above_hull_meV_per_atom": 55, "magnetic_order": "none"}, "notes_on_the_results": {"notes": ["Where the gap without exact exchange is narrow or closed, as it is here, HSE06's electronic permittivity can be far off.", "The remaining notes are on the crystal's structure and ground state.", "At its size, the gap in r²SCAN+rVV10 is typically 20 to 40% too narrow, by our tests, and can be under half the real one."]}, "run_times": {"this_property": ["HSE06 single point (9 atoms, 72 k-points): 11 s on 16 vCPUs (Intel Xeon).", "HSE06 DFPT permittivity and Born charges with their ground state (9 atoms, 72 k-points, 784-point k-mesh for the field's response in a reduced basis, 1,024-point k-mesh for the sum of the electric susceptibility, 9-point k-mesh for the exact exchange in that response): 9.2 min on 32 vCPUs (Intel Xeon).", "Together these used 4.9 vCPU-hours."]}}